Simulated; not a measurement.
{"series": "Responses to fields and strains: GaN with 2n Zn on cation sites and n Nb on cation sites, in a cell of 48 formula units, stress-free", "what_changes": "the number n", "about": "These values are gathered from the members' own records, and the series may have further members that aren't given here. A pair of members is compared in the methods that have both. The methods disagree on it if two put it in opposite orders, each by more than any stated margin, and it's otherwise too close to tell if one is within that margin. Signs are counted likewise. A percentage is null where the mean size is within the margin. Agreement between methods doesn't show that they're right.", "quantities": [{"quantity": "the wurtzite phase's static permittivity along c", "methods_and_checks": ["DFT, for one domain at 0 K, from structures that the learned potential PET-MAD proposed. Each functional has its own relaxations. Against measurements, the static permittivity of stress-free cells in r²SCAN+rVV10 had errors of +0 to +1% (2 values) in GaN."], "members": [{"member": "n = 0 (Ga48N48)", "r²SCAN+rVV10": 10.54, "r²SCAN": 10.63, "PBEsol": 11.19, "LDA": 10.7, "HSE06": 10.28}, {"member": "n = 1 (Ga45Zn2NbN48)", "r²SCAN+rVV10": 11.17, "r²SCAN": 11.27, "PBEsol": 11.9, "LDA": 11.39, "HSE06": 10.9}, {"member": "n = 2 (Ga42Zn4Nb2N48)", "r²SCAN+rVV10": 11.44, "r²SCAN": 11.54, "PBEsol": 12.19, "LDA": 11.69, "HSE06": 11.16}, {"member": "n = 4 (Ga36Zn8Nb4N48)", "r²SCAN+rVV10": 12.32, "r²SCAN": 12.45, "PBEsol": 13.19, "LDA": 12.68, "HSE06": 12.06}, {"member": "n = 6 (Ga30Zn12Nb6N48)", "r²SCAN+rVV10": 13.88, "r²SCAN": 14.03, "PBEsol": 15.0, "LDA": 14.5, "HSE06": 13.56}, {"member": "n = 8 (Ga24Zn16Nb8N48)", "r²SCAN+rVV10": 15.35, "r²SCAN": 15.45, "PBEsol": 16.69, "LDA": 16.35, "HSE06": 14.97}], "agreement": {"margin": 0.05, "all methods": {"on_each_member's_sign": {"agree": 6, "disagree": 0}, "on_each_pair's_order": {"agree": 15, "disagree": 0}}, "r²SCAN against r²SCAN+rVV10": {"on_each_member's_sign": {"agree": 6, "disagree": 0}, "on_each_pair's_order": {"agree": 15, "disagree": 0}, "mean_difference": 0.112, "mean_absolute_difference_as_percent_of_the_mean_size": 0.9, "mean_absolute_difference_in_changes_between_members_as_percent_of_their_mean_size": 1.2}, "PBEsol against r²SCAN+rVV10": {"on_each_member's_sign": {"agree": 6, "disagree": 0}, "on_each_pair's_order": {"agree": 15, "disagree": 0}, "mean_difference": 0.91, "mean_absolute_difference_as_percent_of_the_mean_size": 7.3, "mean_absolute_difference_in_changes_between_members_as_percent_of_their_mean_size": 14.3}, "LDA against r²SCAN+rVV10": {"on_each_member's_sign": {"agree": 6, "disagree": 0}, "on_each_pair's_order": {"agree": 15, "disagree": 0}, "mean_difference": 0.435, "mean_absolute_difference_as_percent_of_the_mean_size": 3.5, "mean_absolute_difference_in_changes_between_members_as_percent_of_their_mean_size": 16.7}, "HSE06 against r²SCAN+rVV10": {"on_each_member's_sign": {"agree": 6, "disagree": 0}, "on_each_pair's_order": {"agree": 15, "disagree": 0}, "mean_difference": -0.295, "mean_absolute_difference_as_percent_of_the_mean_size": 2.4, "mean_absolute_difference_in_changes_between_members_as_percent_of_their_mean_size": 2.4}}}, {"quantity": "the wurtzite phase's e33, in C/m²", "methods_and_checks": ["DFT, for one domain at 0 K, from structures that the learned potential PET-MAD proposed. Each functional has its own relaxations. This quantity wasn't checked against measurements in GaN."], "members": [{"member": "n = 0 (Ga48N48)", "r²SCAN+rVV10": 0.79, "r²SCAN": 0.73, "PBEsol": 0.75, "LDA": 0.81, "HSE06": 0.77}, {"member": "n = 1 (Ga45Zn2NbN48)", "r²SCAN+rVV10": 0.82, "r²SCAN": 0.75, "PBEsol": 0.78, "LDA": 0.85, "HSE06": 0.79}, {"member": "n = 2 (Ga42Zn4Nb2N48)", "r²SCAN+rVV10": 0.87, "r²SCAN": 0.8, "PBEsol": 0.83, "LDA": 0.91, "HSE06": 0.82}, {"member": "n = 4 (Ga36Zn8Nb4N48)", "r²SCAN+rVV10": 0.92, "r²SCAN": 0.84, "PBEsol": 0.89, "LDA": 0.98, "HSE06": 0.85}, {"member": "n = 6 (Ga30Zn12Nb6N48)", "r²SCAN+rVV10": 1.08, "r²SCAN": 0.98, "PBEsol": 1.08, "LDA": 1.2, "HSE06": 0.96}, {"member": "n = 8 (Ga24Zn16Nb8N48)", "r²SCAN+rVV10": 1.47, "r²SCAN": 1.29, "PBEsol": 1.48, "LDA": 1.72, "HSE06": 1.19}], "agreement": {"margin": 0.015, "all methods": {"on_each_member's_sign": {"agree": 6, "disagree": 0}, "on_each_pair's_order": {"agree": 15, "disagree": 0}}, "r²SCAN against r²SCAN+rVV10": {"on_each_member's_sign": {"agree": 6, "disagree": 0}, "on_each_pair's_order": {"agree": 15, "disagree": 0}, "mean_difference": -0.0933, "mean_absolute_difference_as_percent_of_the_mean_size": 9.4, "mean_absolute_difference_in_changes_between_members_as_percent_of_their_mean_size": 16.5}, "PBEsol against r²SCAN+rVV10": {"on_each_member's_sign": {"agree": 6, "disagree": 0}, "on_each_pair's_order": {"agree": 15, "disagree": 0}, "mean_difference": -0.0233, "mean_absolute_difference_as_percent_of_the_mean_size": 2.7, "mean_absolute_difference_in_changes_between_members_as_percent_of_their_mean_size": 9.0}, "LDA against r²SCAN+rVV10": {"on_each_member's_sign": {"agree": 6, "disagree": 0}, "on_each_pair's_order": {"agree": 15, "disagree": 0}, "mean_difference": 0.0867, "mean_absolute_difference_as_percent_of_the_mean_size": 8.7, "mean_absolute_difference_in_changes_between_members_as_percent_of_their_mean_size": 34.0}, "HSE06 against r²SCAN+rVV10": {"on_each_member's_sign": {"agree": 6, "disagree": 0}, "on_each_pair's_order": {"agree": 15, "disagree": 0}, "mean_difference": -0.095, "mean_absolute_difference_as_percent_of_the_mean_size": 9.6, "mean_absolute_difference_in_changes_between_members_as_percent_of_their_mean_size": 37.6}}}, {"quantity": "the wurtzite phase's d33 with its plane clamped, in pm/V", "methods_and_checks": ["DFT, for one domain at 0 K, from structures that the learned potential PET-MAD proposed. Each functional has its own relaxations. This quantity wasn't checked against measurements in GaN."], "members": [{"member": "n = 0 (Ga48N48)", "r²SCAN+rVV10": 1.96, "r²SCAN": 1.82, "PBEsol": 1.96, "LDA": 1.98, "HSE06": 1.92}, {"member": "n = 1 (Ga45Zn2NbN48)", "r²SCAN+rVV10": 2.14, "r²SCAN": 1.99, "PBEsol": 2.16, "LDA": 2.2, "HSE06": 2.08}, {"member": "n = 2 (Ga42Zn4Nb2N48)", "r²SCAN+rVV10": 2.36, "r²SCAN": 2.19, "PBEsol": 2.4, "LDA": 2.45, "HSE06": 2.25}, {"member": "n = 4 (Ga36Zn8Nb4N48)", "r²SCAN+rVV10": 2.71, "r²SCAN": 2.5, "PBEsol": 2.78, "LDA": 2.84, "HSE06": 2.53}, {"member": "n = 6 (Ga30Zn12Nb6N48)", "r²SCAN+rVV10": 3.62, "r²SCAN": 3.31, "PBEsol": 3.8, "LDA": 3.94, "HSE06": 3.25}, {"member": "n = 8 (Ga24Zn16Nb8N48)", "r²SCAN+rVV10": 5.82, "r²SCAN": 5.16, "PBEsol": 6.2, "LDA": 6.86, "HSE06": 4.84}], "agreement": {"margin": 0.05, "all methods": {"on_each_member's_sign": {"agree": 6, "disagree": 0}, "on_each_pair's_order": {"agree": 15, "disagree": 0}}, "r²SCAN against r²SCAN+rVV10": {"on_each_member's_sign": {"agree": 6, "disagree": 0}, "on_each_pair's_order": {"agree": 15, "disagree": 0}, "mean_difference": -0.273, "mean_absolute_difference_as_percent_of_the_mean_size": 8.8, "mean_absolute_difference_in_changes_between_members_as_percent_of_their_mean_size": 13.0}, "PBEsol against r²SCAN+rVV10": {"on_each_member's_sign": {"agree": 6, "disagree": 0}, "on_each_pair's_order": {"agree": 15, "disagree": 0}, "mean_difference": 0.115, "mean_absolute_difference_as_percent_of_the_mean_size": 3.7, "mean_absolute_difference_in_changes_between_members_as_percent_of_their_mean_size": 10.0}, "LDA against r²SCAN+rVV10": {"on_each_member's_sign": {"agree": 6, "disagree": 0}, "on_each_pair's_order": {"agree": 15, "disagree": 0}, "mean_difference": 0.277, "mean_absolute_difference_as_percent_of_the_mean_size": 8.9, "mean_absolute_difference_in_changes_between_members_as_percent_of_their_mean_size": 24.6}, "HSE06 against r²SCAN+rVV10": {"on_each_member's_sign": {"agree": 6, "disagree": 0}, "on_each_pair's_order": {"agree": 15, "disagree": 0}, "mean_difference": -0.29, "mean_absolute_difference_as_percent_of_the_mean_size": 9.3, "mean_absolute_difference_in_changes_between_members_as_percent_of_their_mean_size": 23.7}}}, {"quantity": "the wurtzite phase's thickness coupling kt², in %", "methods_and_checks": ["DFT, for one domain at 0 K, from structures that the learned potential PET-MAD proposed. Each functional has its own relaxations. This quantity wasn't checked against measurements in GaN."], "members": [{"member": "n = 0 (Ga48N48)", "r²SCAN+rVV10": 1.6, "r²SCAN": 1.4, "PBEsol": 1.5, "LDA": 1.7, "HSE06": 1.6}, {"member": "n = 1 (Ga45Zn2NbN48)", "r²SCAN+rVV10": 1.8, "r²SCAN": 1.5, "PBEsol": 1.6, "LDA": 1.8, "HSE06": 1.7}, {"member": "n = 2 (Ga42Zn4Nb2N48)", "r²SCAN+rVV10": 2.0, "r²SCAN": 1.7, "PBEsol": 1.8, "LDA": 2.1, "HSE06": 1.8}, {"member": "n = 4 (Ga36Zn8Nb4N48)", "r²SCAN+rVV10": 2.2, "r²SCAN": 1.9, "PBEsol": 2.1, "LDA": 2.4, "HSE06": 2.0}, {"member": "n = 6 (Ga30Zn12Nb6N48)", "r²SCAN+rVV10": 3.1, "r²SCAN": 2.5, "PBEsol": 3.0, "LDA": 3.5, "HSE06": 2.5}, {"member": "n = 8 (Ga24Zn16Nb8N48)", "r²SCAN+rVV10": 5.9, "r²SCAN": 4.7, "PBEsol": 5.8, "LDA": 7.6, "HSE06": 4.2}], "agreement": {"margin": 0.15, "all methods": {"on_each_member's_sign": {"agree": 6, "disagree": 0}, "on_each_pair's_order": {"agree": 13, "disagree": 0, "too_close_to_tell": 2}}, "r²SCAN against r²SCAN+rVV10": {"on_each_member's_sign": {"agree": 6, "disagree": 0}, "on_each_pair's_order": {"agree": 14, "disagree": 0, "too_close_to_tell": 1}, "mean_difference": -0.483, "mean_absolute_difference_as_percent_of_the_mean_size": 17.5, "mean_absolute_difference_in_changes_between_members_as_percent_of_their_mean_size": 23.0}, "PBEsol against r²SCAN+rVV10": {"on_each_member's_sign": {"agree": 6, "disagree": 0}, "on_each_pair's_order": {"agree": 14, "disagree": 0, "too_close_to_tell": 1}, "mean_difference": -0.133, "mean_absolute_difference_as_percent_of_the_mean_size": 4.8, "mean_absolute_difference_in_changes_between_members_as_percent_of_their_mean_size": 3.1}, "LDA against r²SCAN+rVV10": {"on_each_member's_sign": {"agree": 6, "disagree": 0}, "on_each_pair's_order": {"agree": 14, "disagree": 0, "too_close_to_tell": 1}, "mean_difference": 0.417, "mean_absolute_difference_as_percent_of_the_mean_size": 15.1, "mean_absolute_difference_in_changes_between_members_as_percent_of_their_mean_size": 37.1}, "HSE06 against r²SCAN+rVV10": {"on_each_member's_sign": {"agree": 6, "disagree": 0}, "on_each_pair's_order": {"agree": 13, "disagree": 0, "too_close_to_tell": 2}, "mean_difference": -0.467, "mean_absolute_difference_as_percent_of_the_mean_size": 16.9, "mean_absolute_difference_in_changes_between_members_as_percent_of_their_mean_size": 39.1}}}, {"quantity": "the wurtzite phase's C33, in GPa", "methods_and_checks": ["DFT, for one domain at 0 K, from structures that the learned potential PET-MAD proposed. Each functional has its own relaxations. Against measurements, the stiffness of stress-free cells in r²SCAN+rVV10 had errors of −2 to +5% (5 values) in GaN."], "members": [{"member": "n = 0 (Ga48N48)", "r²SCAN+rVV10": 404.0, "r²SCAN": 399.0, "PBEsol": 382.0, "LDA": 409.0, "HSE06": 401.0}, {"member": "n = 1 (Ga45Zn2NbN48)", "r²SCAN+rVV10": 384.0, "r²SCAN": 380.0, "PBEsol": 363.0, "LDA": 389.0, "HSE06": 381.0}, {"member": "n = 2 (Ga42Zn4Nb2N48)", "r²SCAN+rVV10": 368.0, "r²SCAN": 364.0, "PBEsol": 348.0, "LDA": 372.0, "HSE06": 365.0}, {"member": "n = 4 (Ga36Zn8Nb4N48)", "r²SCAN+rVV10": 340.0, "r²SCAN": 336.0, "PBEsol": 322.0, "LDA": 345.0, "HSE06": 336.0}, {"member": "n = 6 (Ga30Zn12Nb6N48)", "r²SCAN+rVV10": 300.0, "r²SCAN": 297.0, "PBEsol": 284.0, "LDA": 304.0, "HSE06": 295.0}, {"member": "n = 8 (Ga24Zn16Nb8N48)", "r²SCAN+rVV10": 252.0, "r²SCAN": 251.0, "PBEsol": 238.0, "LDA": 251.0, "HSE06": 247.0}], "agreement": {"margin": 1.5, "all methods": {"on_each_member's_sign": {"agree": 6, "disagree": 0}, "on_each_pair's_order": {"agree": 15, "disagree": 0}}, "r²SCAN against r²SCAN+rVV10": {"on_each_member's_sign": {"agree": 6, "disagree": 0}, "on_each_pair's_order": {"agree": 15, "disagree": 0}, "mean_difference": -3.5, "mean_absolute_difference_as_percent_of_the_mean_size": 1.0, "mean_absolute_difference_in_changes_between_members_as_percent_of_their_mean_size": 2.2}, "PBEsol against r²SCAN+rVV10": {"on_each_member's_sign": {"agree": 6, "disagree": 0}, "on_each_pair's_order": {"agree": 15, "disagree": 0}, "mean_difference": -18.5, "mean_absolute_difference_as_percent_of_the_mean_size": 5.4, "mean_absolute_difference_in_changes_between_members_as_percent_of_their_mean_size": 5.5}, "LDA against r²SCAN+rVV10": {"on_each_member's_sign": {"agree": 6, "disagree": 0}, "on_each_pair's_order": {"agree": 15, "disagree": 0}, "mean_difference": 3.67, "mean_absolute_difference_as_percent_of_the_mean_size": 1.2, "mean_absolute_difference_in_changes_between_members_as_percent_of_their_mean_size": 3.3}, "HSE06 against r²SCAN+rVV10": {"on_each_member's_sign": {"agree": 6, "disagree": 0}, "on_each_pair's_order": {"agree": 15, "disagree": 0}, "mean_difference": -3.83, "mean_absolute_difference_as_percent_of_the_mean_size": 1.1, "mean_absolute_difference_in_changes_between_members_as_percent_of_their_mean_size": 1.6}}}]}